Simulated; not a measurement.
{"formula": "TiTeSe", "space_group": "C2/m", "property": "one free layer's structure and bands, and the energy to peel it off the crystal", "method": {"name": "r²SCAN+rVV10", "program": "dft", "known_error": "In our tests its exfoliation energies lay within the wide scatter of measurements for three crystals and 35% under the one measurement for a fourth, and of gapless layers only graphene has been compared, whose work function it put 0.3 eV too low."}, "notes": ["The layer's values leave out spin–orbit coupling.", "The shortest contact between the crystal's layers is Te–Te.", "The layer was relaxed with about 14 Å of vacuum between its images, keeping its symmetry, and wasn't tested for distortions or unstable vibrations. Its cell is converged to about 0.3% by its stress, with any steps made between relaxations in fixed cells.", "The space group and the ground state are the bulk crystal's, as are the sizes of the errors in the later notes, though their warnings about the method hold for the layer too."], "caution": "Some of these results are doubtful; see the notes after them.", "structure": {"free_layer": {"layer_group_in_its_standard_setting": "p2_1/m11", "cell": {"a": 3.637, "b": 6.352, "gamma": 90.0}, "columns": ["element", "x", "y", "height_Å"], "atoms": [["Ti", 0.75, 0.2633, -0.017], ["Ti", 0.25, 0.7367, 0.017], ["Te", 0.75, 0.9198, -1.744], ["Te", 0.25, 0.0802, 1.744], ["Se", 0.25, 0.414, -1.489], ["Se", 0.75, 0.586, 1.489]], "relaxed_in": "r²SCAN+rVV10"}, "bulk_crystal": {"cell": {"a": 14.192, "b": 3.644, "c": 6.364, "beta": 115.11}, "sites": [["Ti", "4i", 0.2501, 0, 0.2351], ["Te", "4i", 0.3849, 0, 0.7065], ["Se", "4i", 0.1342, 0, 0.803]], "relaxed_in": "r²SCAN+rVV10", "starting_structure": "a calculated one from the Alexandria database"}}, "values": {"exfoliation_energy_meV_per_Å2": 21.9, "exfoliation_energy_meV_per_atom": 85, "layer_band_gap_eV": 0.0, "layer_states_at_fermi_level_per_eV_per_atom": 0.3, "layer_band_overlap_eV": 0.45, "layer_work_function_eV": 5.13, "layer_magnetic_order": "none", "layer_thickness_between_outermost_nuclei_Å": 3.49, "layer_strain_when_freed_percent": -0.2, "layer_spacing_in_the_crystal_Å": 6.43, "shortest_contact_between_layers_Å": 3.78}, "ground_state": {"method": "r²SCAN+rVV10", "program": "dft", "energy_above_hull_meV_per_atom": 0, "magnetic_order": "none"}, "notes_on_the_results": {"notes": ["The layer's bands overlap only slightly, and the method makes gaps too narrow, so the real layer may have one."]}, "run_times": {"this_property": ["r²SCAN+rVV10 single point, 10 runs (6 atoms): from 14 s (135 k-points, spin-polarised, cell with vacuum) to 47 s (1,485 k-points) on 16 vCPUs (AMD EPYC), summing to 5.0 min.", "r²SCAN+rVV10 single point, 2 runs (6 atoms, 135 k-points, cell with vacuum): 20 to 32 s each on 4 vCPUs (AMD EPYC).", "r²SCAN+rVV10 relaxation in a fixed cell, 4 runs (6 atoms, 135 k-points, cell with vacuum): from 12 s (4 steps) to 15 s (5 steps) on 16 vCPUs (AMD EPYC), summing to 52 s.", "r²SCAN+rVV10 single point with band energies, 3 runs (6 atoms, 135 k-points, cell with vacuum): from 9 s (bands at 25 k-points) to 14 s (bands at 176 k-points) on 16 vCPUs (AMD EPYC), summing to 35 s.", "Together these used 1.8 vCPU-hours."]}}